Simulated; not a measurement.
{"formula": "Ba5Pt2Au", "space_group": "Cmcm", "property": "plasma frequency and Fermi velocity", "method": {"name": "r²SCAN", "program": "The DFT code and BoltzTraP2 26.3.1", "known_error": "In our tests on 28 metals, its plasma frequencies missed the measured ones by 13% in the median and were mostly too high, most of all in the magnets Fe and FeSn, at 1.7 and 2.6 times the measured."}, "notes": ["BoltzTraP2 interpolated the bands from 980 irreducible k-points. The sums over the Fermi surface are at 300 K, without spin–orbit coupling. The plasma frequency is Drude's, unscreened. All electrons are taken to have one mean free path λ, which isn't calculated. Correlations that make electrons heavier are left out."], "structure": {"cell": {"a": 6.332, "b": 14.846, "c": 15.45}, "sites": [["Ba", "4c", 0, 0.2332, 0.25], ["Ba", "8f", 0, 0.0495, 0.6165], ["Ba", "8f", 0, 0.3288, 0.5586], ["Pt", "8f", 0, 0.1484, 0.0572], ["Au", "4c", 0, 0.7791, 0.25]], "relaxed_in": "r²SCAN", "starting_structure": "a calculated one from the Alexandria database"}, "values": {"plasma_frequency_eV": 1.8, "rms_fermi_velocity_1e5_m_per_s": 3.82, "resistivity_times_mean_free_path_1e-16_ohm_m2": 60.9, "lowest_plasma_frequency_eV": 1.16, "highest_plasma_frequency_eV": 2.33, "resistivity_times_mean_free_path_along_best_axis_1e-16_ohm_m2": 36.9, "resistivity_times_mean_free_path_along_worst_axis_1e-16_ohm_m2": 129}, "ground_state": {"method": "r²SCAN", "program": "dft", "energy_above_hull_meV_per_atom": 63, "magnetic_order": "none"}, "notes_on_the_results": {"notes": ["The plasma frequency is 2.33 eV along a, 1.70 along c and 1.16 along b, with a root mean square of 1.80. On their own k-mesh, these sums have 0.38 states per eV and atom at the Fermi level.", "The resistivity times λ is 36.9 × 10⁻¹⁶ Ω m² along a, 69.3 along c and 129 along b, with a harmonic mean of 60.9."]}, "run_times": {"this_property": ["r²SCAN single point with band energies, 10 runs (16 atoms, 80 k-points): from 20 s (bands at 34 k-points) to 2.8 min (bands at 320 k-points) on 16 vCPUs, summing to 13 min.", "BoltzTraP2, band interpolation and Boltzmann transport, 5 runs (16 atoms, 9 bands): from 2 s (34 irreducible k-points) to 5 s (980 irreducible k-points) on 4 vCPUs (AMD EPYC), summing to 13 s.", "Together these used 3.4 vCPU-hours."]}}